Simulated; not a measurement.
{"formula": "Au2Ga2Se3S", "space_group": "C2", "property": "Bader charges", "method": {"name": "r²SCAN, with Bader's analysis of the density", "program": "our DFT code", "known_error": "In our tests on over 100 crystals, our DFT code's and VASP's mean charges of an element differed by 0.01 e in the median, and by about 0.3 e at most, in perchlorates, where our DFT code's match a calculation with all the electrons."}, "notes": ["Sites are numbered by element in the order of the structure's list, and are given only where an element's atoms differ by 0.05 e or more.", "A Bader charge is not an oxidation state: in a salt it's usually smaller, and in an alloy it also counts how the atoms share the space.", "Our own script averages the atoms' charges, and gives any maximum of the density on a bond between two like atoms of a non-metal or metalloid to those atoms.", "The values leave out spin–orbit coupling.", "The remaining notes are on the crystal's structure and ground state.", "The gap in r²SCAN is typically 20 to 30% too narrow, by our tests.", "With spin–orbit coupling a gap in r²SCAN is usually too narrow, so it needn't be nearer the real one than the gap without."], "caution": "The crystal's structure or ground state is in some doubt; see the notes after the results.", "structure": {"cell": {"a": 12.291, "b": 5.989, "c": 6.057, "beta": 120.6}, "sites": [["Au", "4c", 0.1301, 0, 0.7077], ["Ga", "4c", 0.1242, 0.4964, 0.3538], ["Se", "2a", 0, 0.7349, 0], ["Se", "4c", 0.2721, 0.6983, 0.7489], ["S", "2b", 0, 0.3125, 0.5]], "relaxed_in": "r²SCAN", "starting_structure": "a calculated one from the Open Quantum Materials Database"}, "values": {"mean_charges_e": {"Au": 0.08, "Ga": 1.11, "Se": -0.57, "S": -0.69}, "charges_of_unlike_sites_e": {"Se1": -0.69, "Se2": -0.51}, "mean_basin_volumes_Å3": {"Au": 25.8, "Ga": 14.0, "Se": 29.5, "S": 23.8}}, "ground_state": {"method": "r²SCAN", "program": "our DFT code", "energy_above_hull_meV_per_atom": 71, "magnetic_order": "none"}, "notes_on_the_results": {"notes": ["The remaining notes are on the crystal's structure and ground state.", "The crystal's relaxation moved far from the starting structure."]}, "run_times": {"this_property": ["Our DFT code, r²SCAN single point with Bader charges (8 atoms, 200 k-points): 27 s on 4 vCPUs (AMD EPYC)."]}}